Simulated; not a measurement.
{"property": "XPS core-level shifts at a defect", "host": "crystalline InGaZnO₄, with Ga and Zn ordered in rows", "formula": "InGaZnO4", "space_group": "P2/m", "defect": "Si on a site of Ga next to a vacancy of O", "symbol": "Si_Ga–v_O(+1)", "charge": 1, "series": ["Core-level shifts of Si in crystalline InGaZnO₄, with Ga and Zn ordered in rows", "Core-level shifts of the host's atoms around a guest on a site of Ga next to a vacancy of O in crystalline InGaZnO₄, with Ga and Zn ordered in rows"], "method": "Every value is calculated by DFT, and not measured, in the plane-wave PAW program VASP 6.6.1. The cell has 168 sites, on a lattice from r²SCAN in our DFT code, with one mean-value k-point, a cutoff of 410 eV, a finer grid for the density than usual and the PAW files Ga_d_GW, In_d, O, Si_GW and Zn. The start is the lowest state of this charge in an earlier search of many sites, shapes and spins, in r²SCAN and HSE06. Its relaxation is in the meta-GGA r²SCAN, as a closed shell. That state's bonds, charges and core levels are used to choose at most three atoms, within 5.5 Å of the defect. On that structure, r²SCAN, the screened hybrid HSE06 and the GGA PBEsol give each one's binding energy as the difference of two total energies (ΔSCF), without and with a whole core hole. Its electron leaves the cell, the valence electrons relax, and the atoms and the other core electrons are held. The hole has no spin, and there is no spin–orbit coupling. Such an energy holds a constant of the PAW file, so only its shift is given, from a reference in the same supercell. Our own code aligns each cell with the perfect one by its far atoms' core levels, and takes out the potential of a charged defect's images, as Kumagai and Oba's point charges (Phys. Rev. B 89, 195205) in the crystal's calculated static permittivity. Bader charges are from critic2, with the smooth valence density summed in the whole density's basins, so they can differ from all-electron ones. The warm-ups start from neutral atoms' density, which in a charged cell draws a harmless warning from VASP's mixer (BRMIX).", "definitions": "A positive shift is to a higher binding energy. It's that between two peaks of one sample, with one Fermi level, in the limit of few defects. A defect that moves the Fermi level also moves all the peaks together, which isn't counted. A charged defect's own potential is counted, with no screening by free carriers or by a nearby defect of the other sign. The initial-state part is from the Kohn–Sham core level in the ground state, and the screening part is the rest, which is negative where the electrons screen the hole better than at the reference. The final state is the one that an SCF with a closed shell reached, and there are no satellites, widths or intensities. Few atoms lie beside a dilute defect, so a shift doesn't show that its peak could be seen. A small v is a vacancy.", "lab_check": "This method missed its lab check, whose mark was a mean miss of 25%. On 36 shifts of a host's atom with one or two known bonds changed, r²SCAN's mean miss was 0.63 eV, or 56% of the measured shifts' mean size (59% in HSE06 and 52% in PBEsol). Of the 34 that were measured at 0.3 eV or more, it gave 33 the right sign and 1 almost no shift, but it gave the smaller shift of Si–H in silicon the wrong sign. All are lines of O, C, Si, Ge or As, so no metal's line was checked, and none was measured at a lone defect in a bulk crystal. They are of the same bond at a surface, at an interface or in a film, where its strain, screening and charge differ. Our shift was too large in 13 of the 14 where our defect was charged (mostly O–H), and too small in 15 of the 22 where it was neutral. On 6 shifts between two forms of a guest, mostly in heavily doped or implanted samples, r²SCAN's mean miss was 2.55 eV (89%), with every sign right. Most of that miss is from two shifts in SiO₂ between forms of opposite charge, which it made about 2.5 times too large.", "known_error": "In our tests in r²SCAN, a cell about twice as large moved 35 shifts at 16 charged defects by a mean 0.02 eV (1.5% of their mean size) and at most 0.08, and 12 shifts at 6 neutral ones by a mean 0.04 eV (6%) and at most 0.15, at a deep defect in silicon. A cutoff of 600 eV with harder PAW files for the light elements moved 20 shifts by a mean 0.01 eV (0.7%). Like atoms' core levels in the perfect cells differ by up to 0.04 eV, and mostly by under 0.01, so a shift of under 0.1 eV means little. Searching 61 defects again, with three times the random moves, found a lower state at 7 of their 183 stable charges (4%).", "notes": ["Any electrons in the empty site are counted in its neighbours' Bader charges, and can be shared out unevenly among like atoms, so only their sum is reliable.", "In our tests on a few gas molecules, the frozen core of this PAW file for Si made Si 2p shifts about 10% larger than all-electron ΔSCF's in PySCF with bonds to F or Cl, and about 20% with bonds to O."], "lines": [{"line": "Si 2p", "atom": "Si1", "which": "the defect's own Si", "neighbours_in_r²SCAN": "4 O at 1.63 to 1.66 Å", "Bader_charge_in_r²SCAN_e": 3.2, "against": "the line of Si_Ga(+1) in the same crystal", "shift_eV": {"r²SCAN": -0.04, "HSE06": -0.05, "PBEsol": -0.03}, "agreement_between_methods": "The three methods agree that it's within 0.1 eV of zero. They span 0.02 eV.", "parts_in_r²SCAN_eV": {"initial_state": -0.05, "screening": 0.01}, "alignment_and_images_included_in_r²SCAN_eV": -0.03, "reference_sites_in_r²SCAN": [{"neighbours": "4 O at 1.64 to 1.67 Å", "Bader_charge_e": 3.2}]}, {"line": "O 1s", "atom": "O3", "which": "the O whose bonds the defect changes most, or one of several such, which is on or near a site of its own, 1.6 Å from the nearest part of the defect", "neighbours_in_r²SCAN": "1 Si at 1.63 Å and 2 Zn at 2.05 to 2.06 Å", "Bader_charge_in_r²SCAN_e": -1.51, "against": "the line of O on the same kind of site in the perfect crystal", "shift_eV": {"r²SCAN": 0.98, "HSE06": 0.99, "PBEsol": 0.9}, "shift_from_the_mean_line_of_all_its_sites_eV": {"r²SCAN": 1.05, "HSE06": 1.05, "PBEsol": 0.99}, "agreement_between_methods": "The three methods agree on the sign. They span 0.09 eV, or 9% of their mean size.", "parts_in_r²SCAN_eV": {"initial_state": 0.67, "screening": 0.31}, "alignment_and_images_included_in_r²SCAN_eV": 0.25, "reference_sites_in_r²SCAN": [{"is_this_atom's": true, "share": 0.25, "neighbours": "2 Ga at 1.88 to 2.15 Å and 2 Zn at 1.97 to 1.98 Å", "Bader_charge_e": -1.3, "shift_from_the_mean_eV": 0.07}, {"share": 0.25, "neighbours": "2 Ga at 1.89 to 1.90 Å and 2 Zn at 1.99 to 2.34 Å", "Bader_charge_e": -1.3, "shift_from_the_mean_eV": 0.27}, {"share": 0.25, "neighbours": "1 Zn at 1.98 Å and 3 In at 2.15 to 2.17 Å", "Bader_charge_e": -1.28, "shift_from_the_mean_eV": -0.24}, {"share": 0.25, "neighbours": "1 Ga at 1.94 Å and 3 In at 2.21 to 2.23 Å", "Bader_charge_e": -1.3, "shift_from_the_mean_eV": -0.1}]}, {"line": "Ga 2p", "atom": "Ga2", "which": "the Ga whose bonds the defect changes most, or one of several such, which is on or near a site of its own, 1.6 Å from the nearest part of the defect", "neighbours_in_r²SCAN": "4 O at 1.93 to 2.49 Å", "Bader_charge_in_r²SCAN_e": 1.26, "against": "the line of Ga in the perfect crystal", "shift_eV": {"r²SCAN": -0.01, "HSE06": -0.02, "PBEsol": 0.04}, "agreement_between_methods": "The three methods agree that it's within 0.1 eV of zero. They span 0.06 eV.", "parts_in_r²SCAN_eV": {"initial_state": 0.54, "screening": -0.55}, "alignment_and_images_included_in_r²SCAN_eV": 0.24, "reference_sites_in_r²SCAN": [{"neighbours": "5 O at 1.88 to 2.15 Å", "Bader_charge_e": 1.93}]}], "structure_in_r²SCAN": {"shape": "One Si lies 0.37 Å from a 5-fold site of Ga, with 4 O at 1.63 to 1.66 Å. A 4-fold site of O is empty, 2.53 Å from the Si. Of the host's other atoms, these have drawn together: Zn–Ga from 3.31 to 2.78 Å. The empty site of O is of kind 1 of 4, which has 2 Ga at 1.88 to 2.15 Å and 2 Zn at 1.97 Å in the perfect crystal.", "largest_force_eV_per_Å": 0.04, "triplet_above_the_closed_shell_at_this_structure_and_k_point_eV": 2.36, "nearest_and_most_shifted_atoms": {"columns": "atom, x, y and z (Å from the defect's middle), Bader charge (e), and initial-state shift (eV; Ga 2p, O 1s, Si 2p and Zn 2p) from its own site in the perfect crystal, or for one of the defect's own atoms from its reference", "rows": ["Si1 -0.011 -0.005 1.263 +3.20 -0.05", "Ga2 1.362 0.782 -1.714 +1.26 +0.54", "O3 1.336 0.774 0.780 -1.51 +0.67", "O4 -0.043 -0.024 2.906 -1.50 +0.87", "O5 -1.363 0.801 0.746 -1.50 +0.96", "O6 0.015 -1.582 0.752 -1.50 +0.96", "Zn7 -0.040 -1.615 -1.703 +1.03 +1.24", "Zn8 -1.437 0.778 -1.700 +1.04 +1.24", "O9 1.606 0.926 -3.619 -1.30 +0.23", "O10 -0.069 -1.902 -3.668 -1.28 +0.22", "O11 -1.688 0.894 -3.665 -1.28 +0.24", "O12 1.548 2.668 -1.304 -1.29 +0.32", "O13 3.095 0.012 -1.295 -1.29 +0.32", "O14 1.549 -2.742 -1.195 -1.29 +0.47", "O15 -1.611 2.716 -1.200 -1.29 +0.50", "Ga16 -1.616 2.803 0.886 +1.93 +0.59", "Ga17 1.626 -2.798 0.893 +1.93 +0.58"]}, "references": {"Si_Ga(+1)": "One Si lies 0.30 Å from a 5-fold site of Ga, with 4 O at 1.64 to 1.67 Å."}, "primitive_cell_Å": ["6.6346 0.0248 0.0275", "-1.6479 2.8543 0.0000", "1.6985 0.9806 8.6074"], "supercell_matrix": [[-2, -3, 1], [0, 3, -1], [-1, -3, -1]], "nearest_image_Å": 13.2}, "run_times": ["r²SCAN relaxation in VASP, with core levels and a triplet's single point, 2 runs (167 to 168 atoms): 1,553 to 1,941 s each on 16 vCPUs (AMD EPYC, Intel Xeon).", "r²SCAN relaxation of the perfect cell in VASP, with core levels (168 atoms): 1,183 s on 16 vCPUs (AMD EPYC).", "r²SCAN single point in VASP, and its Bader charges in critic2, 3 runs (167 to 168 atoms): 760 to 1,030 s each on 16 vCPUs (AMD EPYC).", "r²SCAN single points without a core hole and with each, in VASP, from a semilocal warm-up, 4 runs (167 to 168 atoms): 829 to 3,337 s each on 16 vCPUs (AMD EPYC, Intel Xeon).", "HSE06 single point without a core hole, in VASP, from a semilocal warm-up, 3 runs (167 to 168 atoms): 2,686 to 3,777 s each on 16 vCPUs (AMD EPYC, Intel Xeon).", "HSE06 single point with a core hole, in VASP, from a semilocal warm-up, 9 runs (167 to 168 atoms): 2,237 to 3,979 s each on 16 vCPUs (AMD EPYC, Intel Xeon).", "PBEsol single points without a core hole and with each, in VASP, from a semilocal warm-up, 4 runs (167 to 168 atoms): 487 to 3,202 s each on 16 vCPUs (AMD EPYC).", "PBEsol single point without a core hole, in VASP, from a semilocal warm-up (168 atoms): 293 s on 16 vCPUs (AMD EPYC)."]}